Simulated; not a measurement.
{"formula": "BaY2F8", "space_group": "P4/mmm", "property": "orbital make-up of the electronic states", "method": {"name": "r²SCAN, with Löwdin's projections of the states", "program": "our DFT code", "known_error": "In our tests on 61 crystals, our DFT code and VASP agreed within 0.05 eV on a centre and 1 point on a share nine times in ten, but another choice of orbitals often changes a share by 10 to 60% of itself, and typically moves a centre by 0.1 eV, or by 0.3 for an early metal's d and 0.7 for a metal's p."}, "notes": ["Our DFT code projects the states on free atoms' orbitals, made orthogonal by Löwdin's method, and our own script averages over energy, so counts and shares are approximate.", "A shell's centre is the mean energy of the middle 80% of its filled states, over all its element's atoms, and its marks are the means around their 10% and 90% points. Its count includes its share of the bonds, so a formally empty shell has one too.", "What a shell has below the lowest energy that is counted, as in the 2s bands of N, O and F, is left out, so its count can be short.", "Energies are from the valence-band top, and states are counted down to −12 eV, or −17 for Ba 5p. A shell may have gaps between its marks, so its centre is a mean and needn't be a level. Weight in a distant band can pull a mark far out, and the centre too.", "The shares of the highest filled and the lowest empty state are means over any states that are degenerate with them. Those within 0.3 eV can differ, since a flatter band nearby can outweigh that state.", "The empty d shell of Ba is projected on for the shares, and not for the counts.", "The d shells of Ba and Y are wide enough to take in part of the neighbours' states, so their weight in the filled states can be too high.", "These states are calculated without spin–orbit coupling, which would split Ba 5p.", "The remaining notes are on the crystal's structure and ground state.", "The gap of a halide in r²SCAN is typically 25 to 35% too narrow, by our tests."], "caution": "Some of these results are doubtful; see the notes after them.", "structure": {"cell": {"a": 5.391, "c": 6.305}, "sites": [["Ba", "1a", 0, 0, 0], ["Y", "2e", 0, 0.5, 0.5], ["F", "8r", 0.2465, 0.2465, 0.2996]], "relaxed_in": "r²SCAN", "starting_structure": "a calculated one from the Alexandria database"}, "values": {"filled_shells": {"Ba 5p": {"electrons_per_atom": 5.9, "centre_eV": -8.68, "lower_mark_eV": -8.7, "upper_mark_eV": -7.2}, "Y 4d": {"electrons_per_atom": 0.9, "centre_eV": -2.4, "lower_mark_eV": -2.8, "upper_mark_eV": -1.4}, "F 2p": {"electrons_per_atom": 5.6, "centre_eV": -1.54, "lower_mark_eV": -2.7, "upper_mark_eV": -0.6}}, "shares_within_0.3_eV_of_the_valence_band_top_percent": {"F 2p": 99}, "shares_within_0.3_eV_of_the_conduction_band_bottom_percent": {"Ba 5d": 25, "Y 4d": 21, "F 2p": 5, "the rest": 48}, "shares_of_the_highest_filled_state_percent": {"F 2p": 100}, "shares_of_the_lowest_empty_state_percent": {"Ba 5d": 21, "Y 4d": 15, "F 2p": 3, "the rest": 60}}, "ground_state": {"method": "r²SCAN", "program": "our DFT code", "energy_above_hull_meV_per_atom": 104, "magnetic_order": "none"}, "notes_on_the_results": {"notes": ["The highest energy at which Ba 5p holds most of the states is −8.55 eV, and the next band begins 5.35 eV above that.", "The rest of the states lies in shells that aren't named, such as most elements' outer s, or in no orbital, as between the atoms. At the conduction-band bottom it is so large that the named shells are a poor description. Most metals' empty p shells aren't projected on, so their neighbours' counts and shares take in part of that weight.", "The remaining notes are on the crystal's structure and ground state.", "The crystal lies 104 meV per atom above another structure of this formula, one from the Materials Project in space group C2/m."]}, "run_times": {"this_property": ["Our DFT code, r²SCAN single point with density of states, 2 runs (11 atoms, 100 k-points, 1,089-point k-mesh for the density of states): 7 to 10 s each on 16 vCPUs (AMD EPYC).", "Of these, the runs added for the analysis of the shells (methods run: r²SCAN) used 1.9 vCPU-minutes.", "Of these, the runs added for the analysis of the band edges (methods run: r²SCAN) used 2.7 vCPU-minutes.", "A calculation may also rest on runs that weren't added for it."]}}